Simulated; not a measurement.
{"material": "amorphous Si₀.₈Hf₀.₂O₁.₇₁N₀.₁₉ on 3C-SiC", "family": "amorphous insulators on silicon, germanium and other cubic channels", "design": {"channel": "3C-SiC", "host": "Si", "guest": "Hf", "share": 0.2, "nitrogen": 0.1}, "what": "one periodic stack of amorphous Si₀.₈Hf₀.₂O₁.₇₁N₀.₁₉ and 3C-SiC(001), with two interfaces", "formula": "Hf6C60N8O68Si94", "method": "A stack is periodic, with two abrupt interfaces on 3C-SiC(001), and has no native oxide, interlayer, hydrogen or fixed charge. Both of the channel's faces end in Si. The insulator has just enough extra anions to take the electrons of the faces' cut bonds. The insulator was melted and quenched between the faces by the learned potential PET-MAD, with every mass set to 25 u, under restraints that keep the channel whole, its back bonds free of anions, the anions apart and the film unpolarised. Then r²SCAN relaxed it for up to about eight steps at one k-point, with the channel's inner planes held, and lined up the two sides by the potentials at their atoms. The insulator's edges are medians over 6 cells of the glass alone, which PET-MAD quenched and r²SCAN relaxed. They are from PBE0 with 1/ε∞ of exact exchange, in one snapshot of PET-MAD's zero-point and 300 K vibrations. The channel's edges are HSE06's at r²SCAN's lattice, with the valence edge raised as spin–orbit coupling raises r²SCAN's. The code is our DFT code, but for the channel's lattice and spin–orbit shift and the glass's ε∞, which are VASP's.", "check_against_measurements": {"summary": "This method failed its check, against internal photoemission from one group on 12 channels and photoemission from seven groups on silicon. Between channels, a change in the insulator's conduction edge over the channel's valence edge was 0.68 eV off (root mean square), where 0.5 was allowed and predicting no change gives 0.70. A change of insulator was 0.69 eV off for electrons, against 0.64, and 0.87 for holes, against 0.92. Without silica, both were about twice as far off as predicting no change. Against internal photoemission, the conduction edges of insulators other than silica lay 0.5 eV too low on silicon, on average, and 0.5 eV too high on germanium. Barriers for holes were 0.7 eV too high on average, and Al₂O₃'s and HfO₂'s on silicon 0.9 to 2.3 eV too high. Nine of the alloy channels weren't compared, SiGe among them. The channel's gap, which the barrier for electrons subtracts, is unchecked, as are the density, the permittivity and the bonds.", "properties": {}}, "caveats": ["The potential feels no long-range field, and it sets where the ions near the interface end up, and so the interface's dipole. Melting eight pairs again in r²SCAN moved their mean barriers by up to 0.7 eV, and the standard errors leave that out.", "A stack has a gap if r²SCAN gives it over 0.3 eV at its one k-point. The others are averaged in, and the mean is unsound if they are the majority.", "By our own rule, a cell is partly crystallised if its cations' strongest Bragg peak is over half a perfect crystal's. Glassy ones have 0.15 to 0.4 of it, and some lie between.", "The hybrid's gaps of these glasses can miss those of real films by about 2 eV either way. Silica's is 9.9 eV against a measured 8.9 (Afanas'ev and Stesmans, 2000)."], "against_photoemission": "This very pair wasn't compared. In the check's SiO₂ on 3C-SiC, the insulator's conduction edge over the channel's valence edge is within 0.1 eV of one group's measured value, and the barrier for holes is 1.09 eV above what follows from that group's gap of the insulator. Nitrogen moves the valence edge, and this design may miss by another amount.", "this_stack": {"electron_barrier_ev": 3.296, "hole_barrier_ev": 2.035, "r2scan_gap_at_one_k_point_ev": 2.645}, "mean_of_all_stacks": {"electron_barrier_ev": 3.14, "hole_barrier_ev": 2.196, "percent_with_a_gap": 80.0}, "partly_crystallised": false, "strongest_bragg_peak_of_the_cations": 0.318, "mean_atom_of_the_channel_faces": {"bonds_to_insulator_anions": 2.0, "bonds_to_insulator_cations": 0.0, "bonds_along_the_face": 0.0, "share_with_under_four_bonds": 0.0}, "largest_force_left_ev_angstrom": 0.086, "quench_ps": 13.8, "structure_from_learned_potential": {"lattice_angstrom": [[8.708, 4.354, 0.0], [-4.354, 8.708, 0.0], [0.0, 0.0, 30.451]], "sites_fractional": [["Si", 0.0026, 0.999, 0.4278], ["Si", 0.3003, 0.0992, 0.427], ["Si", 0.189, 0.3973, 0.4262], ["Si", 0.4715, 0.4945, 0.4245], ["Si", 0.4116, 0.8033, 0.4254], ["Si", 0.7037, 0.9021, 0.4274], ["Si", 0.5964, 0.1998, 0.4275], ["Si", 0.8949, 0.2966, 0.4287], ["Si", 0.7659, 0.5876, 0.4372], ["Si", 0.1271, 0.7058, 0.4284], ["C", 0.2463, 0.2485, 0.3926], ["C", 0.3531, 0.9518, 0.392], ["C", 0.4457, 0.6501, 0.3902], ["C", 0.5433, 0.3481, 0.3924], ["C", 0.6509, 0.0508, 0.3928], ["C", 0.7522, 0.7436, 0.3969], ["C", 0.8435, 0.4528, 0.3974], ["C", 0.9492, 0.1495, 0.3935], ["C", 0.055, 0.8485, 0.3938], ["C", 0.149, 0.5512, 0.3923], ["Si", 0.0979, 0.1992, 0.3569], ["Si", 0.2018, 0.9007, 0.3568], ["Si", 0.2973, 0.6, 0.3556], ["Si", 0.3964, 0.2979, 0.3564], ["Si", 0.5016, 0.0009, 0.3566], ["Si", 0.6011, 0.698, 0.3575], ["Si", 0.6966, 0.4005, 0.358], ["Si", 0.8002, 0.1, 0.3571], ["Si", 0.9018, 0.7961, 0.359], ["Si", 0.9954, 0.5028, 0.3587], ["C", 0.15, 0.05, 0.3217], ["C", 0.45, 0.15, 0.3217], ["C", 0.35, 0.45, 0.3217], ["C", 0.65, 0.55, 0.3217], ["C", 0.55, 0.85, 0.3217], ["C", 0.85, 0.95, 0.3217], ["C", 0.75, 0.25, 0.3217], ["C", 0.05, 0.35, 0.3217], ["C", 0.95, 0.65, 0.3217], ["C", 0.25, 0.75, 0.3217], ["Si", 0.0, 0.0, 0.286], ["Si", 0.3, 0.1, 0.286], ["Si", 0.2, 0.4, 0.286], ["Si", 0.5, 0.5, 0.286], ["Si", 0.4, 0.8, 0.286], ["Si", 0.7, 0.9, 0.286], ["Si", 0.6, 0.2, 0.286], ["Si", 0.9, 0.3, 0.286], ["Si", 0.8, 0.6, 0.286], ["Si", 0.1, 0.7, 0.286], ["C", 0.25, 0.25, 0.2502], ["C", 0.35, 0.95, 0.2502], ["C", 0.45, 0.65, 0.2502], ["C", 0.55, 0.35, 0.2502], ["C", 0.65, 0.05, 0.2502], ["C", 0.75, 0.75, 0.2502], ["C", 0.85, 0.45, 0.2502], ["C", 0.95, 0.15, 0.2502], ["C", 0.05, 0.85, 0.2502], ["C", 0.15, 0.55, 0.2502], ["Si", 0.1, 0.2, 0.2145], ["Si", 0.2, 0.9, 0.2145], ["Si", 0.3, 0.6, 0.2145], ["Si", 0.4, 0.3, 0.2145], ["Si", 0.5, 1.0, 0.2145], ["Si", 0.6, 0.7, 0.2145], ["Si", 0.7, 0.4, 0.2145], ["Si", 0.8, 0.1, 0.2145], ["Si", 0.9, 0.8, 0.2145], ["Si", 1.0, 0.5, 0.2145], ["C", 0.15, 0.05, 0.1787], ["C", 0.45, 0.15, 0.1787], ["C", 0.35, 0.45, 0.1787], ["C", 0.65, 0.55, 0.1787], ["C", 0.55, 0.85, 0.1787], ["C", 0.85, 0.95, 0.1787], ["C", 0.75, 0.25, 0.1787], ["C", 0.05, 0.35, 0.1787], ["C", 0.95, 0.65, 0.1787], ["C", 0.25, 0.75, 0.1787], ["Si", 0.0, 0.0, 0.143], ["Si", 0.3, 0.1, 0.143], ["Si", 0.2, 0.4, 0.143], ["Si", 0.5, 0.5, 0.143], ["Si", 0.4, 0.8, 0.143], ["Si", 0.7, 0.9, 0.143], ["Si", 0.6, 0.2, 0.143], ["Si", 0.9, 0.3, 0.143], ["Si", 0.8, 0.6, 0.143], ["Si", 0.1, 0.7, 0.143], ["C", 0.25, 0.25, 0.1072], ["C", 0.35, 0.95, 0.1072], ["C", 0.45, 0.65, 0.1072], ["C", 0.55, 0.35, 0.1072], ["C", 0.65, 0.05, 0.1072], ["C", 0.75, 0.75, 0.1072], ["C", 0.85, 0.45, 0.1072], ["C", 0.95, 0.15, 0.1072], ["C", 0.05, 0.85, 0.1072], ["C", 0.15, 0.55, 0.1072], ["Si", 0.0972, 0.203, 0.0704], ["Si", 0.2046, 0.9024, 0.0702], ["Si", 0.3006, 0.6017, 0.0723], ["Si", 0.3988, 0.3012, 0.0728], ["Si", 0.4949, 0.0, 0.0706], ["Si", 0.6009, 0.6995, 0.0708], ["Si", 0.7047, 0.3997, 0.0706], ["Si", 0.8, 0.1004, 0.0722], ["Si", 0.8992, 0.8026, 0.0724], ["Si", 0.9939, 0.502, 0.0706], ["C", 0.1545, 0.0538, 0.0335], ["C", 0.4451, 0.1543, 0.0359], ["C", 0.3483, 0.4512, 0.038], ["C", 0.6591, 0.549, 0.0333], ["C", 0.5447, 0.8493, 0.0342], ["C", 0.85, 0.9519, 0.0368], ["C", 0.7493, 0.2461, 0.0354], ["C", 0.037, 0.3542, 0.0328], ["C", 0.9481, 0.6567, 0.0357], ["C", 0.2554, 0.7502, 0.0345], ["Si", 0.003, 0.9921, 0.0013], ["Si", 0.2927, 0.1401, 0.998], ["Si", 0.1919, 0.4193, 0.0029], ["Si", 0.5037, 0.484, 0.0032], ["Si", 0.4103, 0.7672, 0.9962], ["Si", 0.6948, 0.9137, 0.0023], ["Si", 0.5963, 0.1989, 0.0015], ["Si", 0.8917, 0.273, 0.9946], ["Si", 0.8005, 0.6341, 0.9966], ["Si", 0.1006, 0.7042, 0.0021], ["N", 0.8514, 0.9775, 0.7613], ["O", 0.7395, 0.7773, 0.9748], ["O", 0.4522, 0.9907, 0.8798], ["O", 0.9755, 0.6155, 0.843], ["Si", 0.9145, 0.9875, 0.6471], ["Hf", 0.8713, 0.5007, 0.7295], ["O", 0.5974, 0.9639, 0.5732], ["Si", 0.4725, 0.9658, 0.7047], ["O", 0.0524, 0.8475, 0.9762], ["O", 0.9929, 0.4322, 0.5454], ["O", 0.9118, 0.8231, 0.887], ["Si", 0.0723, 0.2824, 0.7605], ["O", 0.4216, 0.8525, 0.805], ["O", 0.8751, 0.6243, 0.5899], ["N", 0.7848, 0.4706, 0.7948], ["O", 0.9901, 0.8713, 0.533], ["O", 0.8076, 0.5574, 0.6652], ["O", 0.6537, 0.746, 0.6219], ["O", 0.0228, 0.6604, 0.4662], ["O", 0.513, 0.4672, 0.5341], ["Si", 0.0894, 0.2945, 0.5427], ["Si", 0.7367, 0.0493, 0.7254], ["O", 0.0558, 0.0657, 0.6609], ["O", 0.9553, 0.1289, 0.9739], ["O", 0.3261, 0.4847, 0.6878], ["O", 0.0794, 0.4434, 0.6507], ["Si", 0.3349, 0.4576, 0.7414], ["O", 0.1501, 0.562, 0.9758], ["O", 0.7935, 0.0644, 0.6744], ["O", 0.1738, 0.6643, 0.5554], ["Hf", 0.9911, 0.6658, 0.5307], ["O", 0.5548, 0.854, 0.4515], ["O", 0.9506, 0.3187, 0.7253], ["Hf", 0.1079, 0.7994, 0.8619], ["O", 0.0453, 0.3472, 0.4537], ["O", 0.9126, 0.3829, 0.8781], ["N", 0.7283, 0.574, 0.879], ["O", 0.2639, 0.2422, 0.6457], ["O", 0.273, 0.755, 0.4525], ["Si", 0.834, 0.7085, 0.8604], ["O", 0.4568, 0.1412, 0.8065], ["Si", 0.3761, 0.6861, 0.8078], ["O", 0.2534, 0.3195, 0.5345], ["O", 0.893, 0.024, 0.5948], ["O", 0.6579, 0.1906, 0.7403], ["O", 0.019, 0.1514, 0.5239], ["O", 0.4597, 0.6182, 0.9755], ["O", 0.0399, 0.3653, 0.8054], ["O", 0.8711, 0.5728, 0.952], ["O", 0.3811, 0.8325, 0.9488], ["O", 0.6107, 0.7182, 0.5367], ["Si", 0.6203, 0.5753, 0.5107], ["O", 0.4482, 0.1498, 0.4522], ["O", 0.093, 0.8846, 0.7242], ["Si", 0.2444, 0.4136, 0.6473], ["O", 0.0725, 0.8912, 0.8085], ["O", 0.2359, 0.2844, 0.9756], ["Si", 0.6711, 0.5751, 0.8229], ["N", 0.5996, 0.5497, 0.4563], ["Si", 0.7144, 0.887, 0.7847], ["Si", 0.562, 0.8037, 0.5804], ["O", 0.7961, 0.588, 0.4952], ["Hf", 0.9143, 0.4192, 0.6125], ["O", 0.1534, 0.0469, 0.4516], ["Hf", 0.6146, 0.1328, 0.6101], ["Si", 0.0165, 0.0146, 0.5567], ["O", 0.7638, 0.2868, 0.6131], ["O", 0.4709, 0.3679, 0.7544], ["Si", 0.1496, 0.1425, 0.6248], ["O", 0.1639, 0.0292, 0.5849], ["N", 0.6196, 0.9182, 0.7347], ["Si", 0.4879, 0.9909, 0.8285], ["O", 0.8984, 0.8221, 0.6524], ["O", 0.745, 0.2487, 0.4531], ["O", 0.5444, 0.3419, 0.976], ["O", 0.5275, 0.0364, 0.6583], ["O", 0.5084, 0.5849, 0.8186], ["N", 0.7427, 0.737, 0.8121], ["O", 0.1963, 0.6986, 0.642], ["Si", 0.2759, 0.6589, 0.5976], ["O", 0.6456, 0.0553, 0.976], ["Si", 0.8055, 0.696, 0.634], ["Si", 0.9257, 0.4546, 0.8297], ["O", 0.0861, 0.1216, 0.7663], ["Si", 0.4957, 0.2026, 0.758], ["Si", 0.0262, 0.9674, 0.7642], ["O", 0.268, 0.6807, 0.8479], ["Si", 0.3427, 0.961, 0.9178], ["O", 0.351, 0.0831, 0.9526], ["O", 0.4037, 0.1042, 0.7267], ["O", 0.1937, 0.9415, 0.8975], ["O", 0.3669, 0.8451, 0.6977], ["O", 0.0585, 0.2572, 0.5961], ["O", 0.6526, 0.9823, 0.8237], ["Hf", 0.2027, 0.7245, 0.7078], ["O", 0.8103, 0.335, 0.9514], ["O", 0.4044, 0.7622, 0.5887], ["N", 0.3148, 0.6194, 0.76], ["O", 0.3311, 0.4475, 0.4518], ["Si", 0.8213, 0.4616, 0.9149], ["N", 0.3227, 0.4844, 0.6015], ["O", 0.8523, 0.9506, 0.4519], ["Si", 0.394, 0.3802, 0.5622], ["O", 0.4754, 0.2487, 0.5817], ["O", 0.0258, 0.6114, 0.7306], ["O", 0.2172, 0.3421, 0.7461]]}, "structure_after_r2scan": {"lattice_angstrom": [[8.708, 4.354, 0.0], [-4.354, 8.708, 0.0], [0.0, 0.0, 30.451]], "sites_fractional": [["Si", 0.0037, 0.9987, 0.4278], ["Si", 0.302, 0.0996, 0.4268], ["Si", 0.1914, 0.3974, 0.4261], ["Si", 0.4746, 0.4953, 0.4255], ["Si", 0.4127, 0.8037, 0.4258], ["Si", 0.705, 0.9012, 0.428], ["Si", 0.5976, 0.1996, 0.4275], ["Si", 0.8963, 0.296, 0.4284], ["Si", 0.7708, 0.5835, 0.4371], ["Si", 0.1286, 0.7052, 0.4286], ["C", 0.2479, 0.2487, 0.3924], ["C", 0.3542, 0.9516, 0.3921], ["C", 0.4472, 0.65, 0.3908], ["C", 0.5445, 0.3486, 0.3927], ["C", 0.6518, 0.05, 0.3931], ["C", 0.7537, 0.7425, 0.3975], ["C", 0.8451, 0.4516, 0.3969], ["C", 0.9499, 0.1488, 0.3934], ["C", 0.0554, 0.8477, 0.3941], ["C", 0.1506, 0.5512, 0.3923], ["Si", 0.0988, 0.1992, 0.3571], ["Si", 0.2023, 0.9005, 0.3572], ["Si", 0.2988, 0.6003, 0.3559], ["Si", 0.3977, 0.2985, 0.3566], ["Si", 0.5022, 0.0009, 0.3569], ["Si", 0.6017, 0.6976, 0.3579], ["Si", 0.6972, 0.4005, 0.3581], ["Si", 0.8005, 0.0998, 0.3573], ["Si", 0.9023, 0.796, 0.3593], ["Si", 0.9969, 0.5027, 0.3586], ["C", 0.15, 0.05, 0.3217], ["C", 0.45, 0.15, 0.3217], ["C", 0.35, 0.45, 0.3217], ["C", 0.65, 0.55, 0.3217], ["C", 0.55, 0.85, 0.3217], ["C", 0.85, 0.95, 0.3217], ["C", 0.75, 0.25, 0.3217], ["C", 0.05, 0.35, 0.3217], ["C", 0.95, 0.65, 0.3217], ["C", 0.25, 0.75, 0.3217], ["Si", 0.0, 0.0, 0.286], ["Si", 0.3, 0.1, 0.286], ["Si", 0.2, 0.4, 0.286], ["Si", 0.5, 0.5, 0.286], ["Si", 0.4, 0.8, 0.286], ["Si", 0.7, 0.9, 0.286], ["Si", 0.6, 0.2, 0.286], ["Si", 0.9, 0.3, 0.286], ["Si", 0.8, 0.6, 0.286], ["Si", 0.1, 0.7, 0.286], ["C", 0.25, 0.25, 0.2502], ["C", 0.35, 0.95, 0.2502], ["C", 0.45, 0.65, 0.2502], ["C", 0.55, 0.35, 0.2502], ["C", 0.65, 0.05, 0.2502], ["C", 0.75, 0.75, 0.2502], ["C", 0.85, 0.45, 0.2502], ["C", 0.95, 0.15, 0.2502], ["C", 0.05, 0.85, 0.2502], ["C", 0.15, 0.55, 0.2502], ["Si", 0.1, 0.2, 0.2145], ["Si", 0.2, 0.9, 0.2145], ["Si", 0.3, 0.6, 0.2145], ["Si", 0.4, 0.3, 0.2145], ["Si", 0.5, 1.0, 0.2145], ["Si", 0.6, 0.7, 0.2145], ["Si", 0.7, 0.4, 0.2145], ["Si", 0.8, 0.1, 0.2145], ["Si", 0.9, 0.8, 0.2145], ["Si", 1.0, 0.5, 0.2145], ["C", 0.15, 0.05, 0.1787], ["C", 0.45, 0.15, 0.1787], ["C", 0.35, 0.45, 0.1787], ["C", 0.65, 0.55, 0.1787], ["C", 0.55, 0.85, 0.1787], ["C", 0.85, 0.95, 0.1787], ["C", 0.75, 0.25, 0.1787], ["C", 0.05, 0.35, 0.1787], ["C", 0.95, 0.65, 0.1787], ["C", 0.25, 0.75, 0.1787], ["Si", 0.0, 0.0, 0.143], ["Si", 0.3, 0.1, 0.143], ["Si", 0.2, 0.4, 0.143], ["Si", 0.5, 0.5, 0.143], ["Si", 0.4, 0.8, 0.143], ["Si", 0.7, 0.9, 0.143], ["Si", 0.6, 0.2, 0.143], ["Si", 0.9, 0.3, 0.143], ["Si", 0.8, 0.6, 0.143], ["Si", 0.1, 0.7, 0.143], ["C", 0.25, 0.25, 0.1072], ["C", 0.35, 0.95, 0.1072], ["C", 0.45, 0.65, 0.1072], ["C", 0.55, 0.35, 0.1072], ["C", 0.65, 0.05, 0.1072], ["C", 0.75, 0.75, 0.1072], ["C", 0.85, 0.45, 0.1072], ["C", 0.95, 0.15, 0.1072], ["C", 0.05, 0.85, 0.1072], ["C", 0.15, 0.55, 0.1072], ["Si", 0.098, 0.2024, 0.0702], ["Si", 0.2049, 0.9021, 0.0702], ["Si", 0.3009, 0.6012, 0.0723], ["Si", 0.3988, 0.3004, 0.0726], ["Si", 0.4954, 0.9996, 0.0707], ["Si", 0.6015, 0.699, 0.0708], ["Si", 0.7047, 0.3991, 0.0707], ["Si", 0.8003, 0.0996, 0.0722], ["Si", 0.8995, 0.8021, 0.0724], ["Si", 0.9944, 0.5015, 0.0706], ["C", 0.1561, 0.0531, 0.0335], ["C", 0.4455, 0.1529, 0.036], ["C", 0.3486, 0.4505, 0.0382], ["C", 0.6597, 0.5484, 0.0338], ["C", 0.5458, 0.8488, 0.0348], ["C", 0.8507, 0.951, 0.0371], ["C", 0.7497, 0.2454, 0.036], ["C", 0.0373, 0.3536, 0.033], ["C", 0.9491, 0.6562, 0.0363], ["C", 0.2561, 0.7499, 0.0349], ["Si", 0.004, 0.9914, 0.002], ["Si", 0.2948, 0.1381, 0.9975], ["Si", 0.1926, 0.4178, 0.0032], ["Si", 0.5042, 0.4843, 0.0037], ["Si", 0.4116, 0.7677, 0.9974], ["Si", 0.6961, 0.9116, 0.0027], ["Si", 0.5973, 0.1983, 0.002], ["Si", 0.8926, 0.2711, 0.9958], ["Si", 0.8021, 0.6316, 0.9976], ["Si", 0.1014, 0.7035, 0.0026], ["N", 0.8826, 0.9605, 0.7621], ["O", 0.7413, 0.7745, 0.9756], ["O", 0.4808, 0.9834, 0.8822], ["O", 0.0058, 0.5956, 0.845], ["Si", 0.9402, 0.9671, 0.6485], ["Hf", 0.9029, 0.4785, 0.7317], ["O", 0.6227, 0.9429, 0.5758], ["Si", 0.5011, 0.9472, 0.7068], ["O", 0.0545, 0.8473, 0.977], ["O", 0.0173, 0.4122, 0.547], ["O", 0.9419, 0.8047, 0.8881], ["Si", 0.1043, 0.2596, 0.766], ["O", 0.4536, 0.8365, 0.8079], ["O", 0.8979, 0.6058, 0.591], ["N", 0.8168, 0.4495, 0.7971], ["O", 0.0167, 0.8511, 0.535], ["O", 0.837, 0.5375, 0.6671], ["O", 0.677, 0.7248, 0.6246], ["O", 0.0296, 0.6552, 0.4674], ["O", 0.5346, 0.4465, 0.5355], ["Si", 0.114, 0.2747, 0.5455], ["Si", 0.7674, 0.0324, 0.7266], ["O", 0.0811, 0.0448, 0.6628], ["O", 0.9559, 0.1277, 0.9748], ["O", 0.3429, 0.4662, 0.6911], ["O", 0.1011, 0.4236, 0.653], ["Si", 0.3627, 0.4402, 0.7446], ["O", 0.1515, 0.5612, 0.9765], ["O", 0.8193, 0.0463, 0.6751], ["O", 0.1965, 0.6421, 0.5566], ["Hf", 0.0133, 0.6456, 0.5319], ["O", 0.5559, 0.8538, 0.4521], ["O", 0.9843, 0.2969, 0.7305], ["Hf", 0.1379, 0.78, 0.8631], ["O", 0.0472, 0.3461, 0.4529], ["O", 0.9361, 0.3732, 0.883], ["N", 0.7522, 0.5636, 0.8791], ["O", 0.2876, 0.2233, 0.6483], ["O", 0.274, 0.756, 0.4526], ["Si", 0.8639, 0.6923, 0.8607], ["O", 0.4922, 0.126, 0.8081], ["Si", 0.407, 0.6703, 0.81], ["O", 0.2775, 0.2995, 0.5372], ["O", 0.9193, 0.0037, 0.5963], ["O", 0.6888, 0.174, 0.7413], ["O", 0.0451, 0.1321, 0.5264], ["O", 0.4598, 0.6189, 0.9765], ["O", 0.0683, 0.3359, 0.8119], ["O", 0.8764, 0.5669, 0.9543], ["O", 0.3852, 0.8353, 0.9503], ["O", 0.6341, 0.6972, 0.5396], ["Si", 0.6368, 0.5581, 0.5113], ["O", 0.4495, 0.1501, 0.4521], ["O", 0.1223, 0.8641, 0.7248], ["Si", 0.266, 0.3943, 0.6497], ["O", 0.0988, 0.8605, 0.8084], ["O", 0.2364, 0.2828, 0.9762], ["Si", 0.7018, 0.558, 0.8229], ["N", 0.6044, 0.5488, 0.4573], ["Si", 0.7454, 0.8698, 0.7856], ["Si", 0.5858, 0.7829, 0.583], ["O", 0.8092, 0.5668, 0.4949], ["Hf", 0.9378, 0.4004, 0.6139], ["O", 0.1549, 0.0474, 0.4509], ["Hf", 0.6407, 0.1127, 0.6119], ["Si", 0.0435, 0.9943, 0.5585], ["O", 0.7882, 0.2685, 0.6147], ["O", 0.502, 0.351, 0.7545], ["Si", 0.1747, 0.1225, 0.627], ["O", 0.1902, 0.0098, 0.5871], ["N", 0.6497, 0.9024, 0.7362], ["Si", 0.5203, 0.9758, 0.8309], ["O", 0.9226, 0.802, 0.654], ["O", 0.7463, 0.2485, 0.453], ["O", 0.5451, 0.3418, 0.9772], ["O", 0.5539, 0.0184, 0.6602], ["O", 0.5392, 0.5676, 0.819], ["N", 0.7761, 0.7186, 0.8116], ["O", 0.2201, 0.6793, 0.6434], ["Si", 0.2988, 0.6385, 0.5991], ["O", 0.6466, 0.0538, 0.977], ["Si", 0.8301, 0.6752, 0.6357], ["Si", 0.9549, 0.4338, 0.8332], ["O", 0.1224, 0.098, 0.7703], ["Si", 0.5272, 0.186, 0.7593], ["Si", 0.0573, 0.9462, 0.7654], ["O", 0.301, 0.6637, 0.8507], ["Si", 0.3595, 0.9615, 0.9173], ["O", 0.3545, 0.086, 0.9513], ["O", 0.4338, 0.086, 0.7289], ["O", 0.2175, 0.9376, 0.8927], ["O", 0.3964, 0.8252, 0.7001], ["O", 0.0825, 0.2374, 0.5986], ["O", 0.6848, 0.9622, 0.8259], ["Hf", 0.2325, 0.7033, 0.7095], ["O", 0.8099, 0.3309, 0.9526], ["O", 0.4275, 0.7423, 0.5908], ["N", 0.3451, 0.6034, 0.7623], ["O", 0.333, 0.4472, 0.4522], ["Si", 0.8354, 0.4543, 0.9166], ["N", 0.3468, 0.4644, 0.6043], ["O", 0.8538, 0.9504, 0.4524], ["Si", 0.4179, 0.3601, 0.5646], ["O", 0.5003, 0.2292, 0.584], ["O", 0.057, 0.5885, 0.7336], ["O", 0.2485, 0.3243, 0.7532]]}, "definitions": "The barrier for holes is the channel's valence edge less the insulator's, and that for electrons is the insulator's conduction edge less the channel's. By our own rule, the glass's valence edge passes over one filled level for every 20 anions, which in oxides usually puts it 0.2 to 0.7 eV under the highest, and with nitrogen can put it further. Its conduction edge passes over up to as many empty levels that are spread over fewer than ten atoms.", "run_times": ["r²SCAN and HSE06 on the channel's crystal in our DFT code (8 atoms): 9 s on 16 vCPUs (AMD EPYC).", "melt, quench and vibrations of the glass with PET-MAD, 6 runs (116 atoms): 3,209 to 3,481 s each on 4 vCPUs (AMD EPYC).", "r²SCAN relaxation of the glass in our DFT code, 6 runs (116 atoms): 228 to 942 s each on 16 vCPUs (AMD EPYC, Intel Xeon).", "levels of the glass in our DFT code, once with HSE06 and twice with dielectric-dependent PBE0, 6 runs (116 atoms): 462 to 1,252 s each on 16 vCPUs (AMD EPYC, Intel Xeon).", "melt and quench of the insulator on the channel with PET-MAD, 10 runs (236 atoms): 994 to 2,784 s each on 16 vCPUs (AMD EPYC).", "r²SCAN relaxation of the stack in our DFT code, 10 runs (236 atoms): 103 to 239 s each on 16 vCPUs (AMD EPYC, Intel Xeon)."]}